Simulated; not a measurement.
{"series": "Crystals in I4/mcm with 2 Li, 8 Sn and 2 X in the primitive cell: Hall coefficients", "what_changes": "the element X, and at times its site or the structure's type", "about": "These values are gathered from the members' own records, and the series may have further members that aren't given here. A pair of members is compared in the methods that have both. The methods disagree on it if two put it in opposite orders, each by more than any stated margin, and it's otherwise too close to tell if one is within that margin. Signs are counted likewise. A percentage is null where the mean size is within the margin. Agreement between methods doesn't show that they're right.", "quantities": [{"quantity": "the mean weak-field Hall coefficient at 295 K, for equal mean free paths, in 1e-10 m³/C", "methods_and_checks": ["Plane-wave PAW DFT, on perfect crystals at zero pressure, some of which may really be disordered, or stable only at another pressure or temperature. The main method is r²SCAN. Every method takes the main one's 0 K lattice. The transport is semiclassical, and the scattering isn't calculated: all states are assumed to have equal paths. The mean is a third of the Hall tensor's trace, and is negative for electrons. Our Hall coefficients missed their lab check, which was fixed beforehand for equal paths. In 15 nonmagnetic compounds at room temperature, two of them silicides and none an aluminide, the main method's differed from the measured ones by a median 59%, with one sign wrong, and 5 of 14 elements' signs were wrong too. For equal times the compounds' differed by 57%, with no sign wrong. With the phonons' own scattering they differed by 39%, with no sign wrong, in the 14 that gave a value. Most of the measurements are of films or were read off figures, and three doubtful ones were left out. Other studies of three of our worst misses, which we looked for only afterwards, differ from those used by up to tenfold and lie nearer to ours, so these figures may overstate our errors up to twofold."], "members": [{"member": "LiRuSn4 (I4/mcm)", "note": "In HSE06 the program warned of a possible lower state, with a gap or unpaired spins, though true metals can get that warning too. None was searched for. In r²SCAN its ρλ differs 2.1-fold between directions, so a polycrystal's Hall coefficient can lie far from this mean.", "r²SCAN": 9.84, "PBEsol": 9.43, "LAK": 10.0, "HSE06": 9.85, "r²SCAN with spin–orbit coupling": 9.72}, {"member": "LiRhSn4 (I4/mcm)", "note": "For a field along at least one axis, the Hall coefficient's sign depends on the scattering. At 0 K, finer settings move r²SCAN's Hall tensor for equal times by over 5% of its largest component. In r²SCAN its bands' parts of the mean Hall coefficient for equal paths nearly cancel, so unequal scattering could change even its sign. In r²SCAN its ρλ differs 3-fold between directions, so a polycrystal's Hall coefficient can lie far from this mean. ", "r²SCAN": -0.65, "PBEsol": 5.1, "LAK": -1.97, "HSE06": -1.11, "r²SCAN with spin–orbit coupling": -1.37}, {"member": "LiIrSn4 (I4/mcm)", "note": "The mean Hall coefficient's sign depends on the scattering: r²SCAN's for equal paths is the opposite of that for equal times, and so may be wrong. In r²SCAN its bands' parts of the mean Hall coefficient for equal paths nearly cancel, so unequal scattering could change even its sign. In r²SCAN its ρλ differs 3.2-fold between directions, so a polycrystal's Hall coefficient can lie far from this mean.", "r²SCAN": -11.6, "PBEsol": -7.48, "LAK": -15.4, "HSE06": -12.7, "r²SCAN with spin–orbit coupling": -9.07}], "agreement": {"margin": 0.05, "all methods": {"on_each_member's_sign": {"agree": 2, "disagree": 1}, "on_each_pair's_order": {"agree": 3, "disagree": 0}}, "PBEsol against r²SCAN": {"on_each_member's_sign": {"agree": 2, "disagree": 1}, "on_each_pair's_order": {"agree": 3, "disagree": 0}, "mean_difference": 3.15, "mean_absolute_difference_as_percent_of_the_mean_size": 46.5, "mean_absolute_difference_in_changes_between_members_as_percent_of_their_mean_size": 28.7}, "LAK against r²SCAN": {"on_each_member's_sign": {"agree": 3, "disagree": 0}, "on_each_pair's_order": {"agree": 3, "disagree": 0}, "mean_difference": -1.65, "mean_absolute_difference_as_percent_of_the_mean_size": 23.9, "mean_absolute_difference_in_changes_between_members_as_percent_of_their_mean_size": 18.5}, "HSE06 against r²SCAN": {"on_each_member's_sign": {"agree": 3, "disagree": 0}, "on_each_pair's_order": {"agree": 3, "disagree": 0}, "mean_difference": -0.517, "mean_absolute_difference_as_percent_of_the_mean_size": 7.1, "mean_absolute_difference_in_changes_between_members_as_percent_of_their_mean_size": 5.2}, "r²SCAN with spin–orbit coupling against r²SCAN": {"on_each_member's_sign": {"agree": 3, "disagree": 0}, "on_each_pair's_order": {"agree": 3, "disagree": 0}, "mean_difference": 0.563, "mean_absolute_difference_as_percent_of_the_mean_size": 15.3, "mean_absolute_difference_in_changes_between_members_as_percent_of_their_mean_size": 15.2}}}, {"quantity": "the mean weak-field Hall coefficient at 295 K, for equal relaxation times, in 1e-10 m³/C", "methods_and_checks": ["Plane-wave PAW DFT, on perfect crystals at zero pressure, some of which may really be disordered, or stable only at another pressure or temperature. The main method is r²SCAN. Every method takes the main one's 0 K lattice. The transport is semiclassical, and the scattering isn't calculated: all states are assumed to have equal times. The mean is a third of the Hall tensor's trace, and is negative for electrons. Our Hall coefficients missed their lab check, which was fixed beforehand for equal paths. In 15 nonmagnetic compounds at room temperature, two of them silicides and none an aluminide, the main method's differed from the measured ones by a median 59%, with one sign wrong, and 5 of 14 elements' signs were wrong too. For equal times the compounds' differed by 57%, with no sign wrong. With the phonons' own scattering they differed by 39%, with no sign wrong, in the 14 that gave a value. Most of the measurements are of films or were read off figures, and three doubtful ones were left out. Other studies of three of our worst misses, which we looked for only afterwards, differ from those used by up to tenfold and lie nearer to ours, so these figures may overstate our errors up to twofold."], "members": [{"member": "LiRuSn4 (I4/mcm)", "note": "In HSE06 the program warned of a possible lower state, with a gap or unpaired spins, though true metals can get that warning too. None was searched for. In r²SCAN its ρλ differs 2.1-fold between directions, so a polycrystal's Hall coefficient can lie far from this mean.", "r²SCAN": 8.22, "PBEsol": 8.05, "LAK": 7.86, "HSE06": 8.03, "r²SCAN with spin–orbit coupling": 7.93}, {"member": "LiRhSn4 (I4/mcm)", "note": "For a field along at least one axis, the Hall coefficient's sign depends on the scattering. At 0 K, finer settings move r²SCAN's Hall tensor for equal times by over 5% of its largest component. In r²SCAN its bands' parts of the mean Hall coefficient for equal paths nearly cancel, so unequal scattering could change even its sign. In r²SCAN its ρλ differs 3-fold between directions, so a polycrystal's Hall coefficient can lie far from this mean. ", "r²SCAN": -0.411, "PBEsol": -1.15, "LAK": 5.44, "HSE06": 1.47, "r²SCAN with spin–orbit coupling": -0.623}, {"member": "LiIrSn4 (I4/mcm)", "note": "The mean Hall coefficient's sign depends on the scattering: r²SCAN's for equal paths is the opposite of that for equal times, and so may be wrong. In r²SCAN its bands' parts of the mean Hall coefficient for equal paths nearly cancel, so unequal scattering could change even its sign. In r²SCAN its ρλ differs 3.2-fold between directions, so a polycrystal's Hall coefficient can lie far from this mean.", "r²SCAN": 8.13, "PBEsol": 5.47, "LAK": 11.5, "HSE06": 9.3, "r²SCAN with spin–orbit coupling": 14.8}], "agreement": {"margin": 0.05, "all methods": {"on_each_member's_sign": {"agree": 2, "disagree": 1}, "on_each_pair's_order": {"agree": 2, "disagree": 1}}, "PBEsol against r²SCAN": {"on_each_member's_sign": {"agree": 3, "disagree": 0}, "on_each_pair's_order": {"agree": 3, "disagree": 0}, "mean_difference": -1.19, "mean_absolute_difference_as_percent_of_the_mean_size": 21.3, "mean_absolute_difference_in_changes_between_members_as_percent_of_their_mean_size": 28.8}, "LAK against r²SCAN": {"on_each_member's_sign": {"agree": 2, "disagree": 1}, "on_each_pair's_order": {"agree": 2, "disagree": 1}, "mean_difference": 2.95, "mean_absolute_difference_as_percent_of_the_mean_size": 57.2, "mean_absolute_difference_in_changes_between_members_as_percent_of_their_mean_size": 72.0}, "HSE06 against r²SCAN": {"on_each_member's_sign": {"agree": 2, "disagree": 1}, "on_each_pair's_order": {"agree": 2, "disagree": 1}, "mean_difference": 0.954, "mean_absolute_difference_as_percent_of_the_mean_size": 19.3, "mean_absolute_difference_in_changes_between_members_as_percent_of_their_mean_size": 24.0}, "r²SCAN with spin–orbit coupling against r²SCAN": {"on_each_member's_sign": {"agree": 3, "disagree": 0}, "on_each_pair's_order": {"agree": 2, "disagree": 1}, "mean_difference": 2.06, "mean_absolute_difference_as_percent_of_the_mean_size": 42.8, "mean_absolute_difference_in_changes_between_members_as_percent_of_their_mean_size": 80.6}}}, {"quantity": "the transverse magnetoresistance at 295 K, in 10 T and for a path of 10 nm, in %", "methods_and_checks": ["Plane-wave PAW DFT, on perfect crystals at zero pressure, some of which may really be disordered, or stable only at another pressure or temperature. The main method is r²SCAN. Every method takes the main one's 0 K lattice. The transport is semiclassical, and the scattering isn't calculated: all states are assumed to have equal paths. It's a mean over three axes at right angles, and has no lab check."], "members": [{"member": "LiRuSn4 (I4/mcm)", "note": "In HSE06 the program warned of a possible lower state, with a gap or unpaired spins, though true metals can get that warning too. None was searched for.", "r²SCAN": 2.5, "PBEsol": 2.5, "LAK": 2.4, "HSE06": 2.3, "r²SCAN with spin–orbit coupling": 2.2}, {"member": "LiRhSn4 (I4/mcm)", "r²SCAN": 5.4, "PBEsol": 5.7, "LAK": 5.1, "HSE06": 5.0, "r²SCAN with spin–orbit coupling": 4.9}, {"member": "LiIrSn4 (I4/mcm)", "r²SCAN": 6.1, "PBEsol": 6.1, "LAK": 6.1, "HSE06": 5.9, "r²SCAN with spin–orbit coupling": 4.7}], "agreement": {"margin": 0.01, "all methods": {"on_each_member's_sign": {"agree": 3, "disagree": 0}, "on_each_pair's_order": {"agree": 2, "disagree": 1}}, "PBEsol against r²SCAN": {"on_each_member's_sign": {"agree": 3, "disagree": 0}, "on_each_pair's_order": {"agree": 3, "disagree": 0}, "mean_difference": 0.1, "mean_absolute_difference_as_percent_of_the_mean_size": 2.1, "mean_absolute_difference_in_changes_between_members_as_percent_of_their_mean_size": 8.3}, "LAK against r²SCAN": {"on_each_member's_sign": {"agree": 3, "disagree": 0}, "on_each_pair's_order": {"agree": 3, "disagree": 0}, "mean_difference": -0.133, "mean_absolute_difference_as_percent_of_the_mean_size": 2.9, "mean_absolute_difference_in_changes_between_members_as_percent_of_their_mean_size": 8.3}, "HSE06 against r²SCAN": {"on_each_member's_sign": {"agree": 3, "disagree": 0}, "on_each_pair's_order": {"agree": 3, "disagree": 0}, "mean_difference": -0.267, "mean_absolute_difference_as_percent_of_the_mean_size": 5.7, "mean_absolute_difference_in_changes_between_members_as_percent_of_their_mean_size": 5.6}, "r²SCAN with spin–orbit coupling against r²SCAN": {"on_each_member's_sign": {"agree": 3, "disagree": 0}, "on_each_pair's_order": {"agree": 2, "disagree": 1}, "mean_difference": -0.733, "mean_absolute_difference_as_percent_of_the_mean_size": 15.7, "mean_absolute_difference_in_changes_between_members_as_percent_of_their_mean_size": 30.6}}}]}